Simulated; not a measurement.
{"formula": "Ba3GdRu2O9", "space_group": "P6_3/mmc", "property": "band gap and magnetic moments under pressure", "method": {"name": "r²SCAN, from cells of slightly less and more volume with the shape and atoms relaxed, at 0 K", "program": "dft", "known_error": "In our tests of r²SCAN on nine mostly stiff crystals without moments, the gap's dE/d ln V was on average 1.0 eV from the measured one and its dE/dP 7 meV per GPa, though a soft crystal's error per GPa can be many times that, and those tests say nothing of a magnet's slopes."}, "notes": ["The remaining notes are on the crystal's structure and ground state.", "r²SCAN can choose the wrong magnetic order, or give one to a crystal that really has none."], "caution": "Some of these results are doubtful; see the notes after them.", "values": {"gap_slope_with_pressure_meV_per_GPa": null, "gap_slope_with_log_volume_eV": null, "least_direct_gap_slope_with_log_volume_eV": null, "log_moment_slope_with_log_volume": 0.1, "hydrostatic_bulk_modulus_GPa": 126}, "structure": {"cell": {"a": 5.931, "c": 14.608}, "sites": [["Ba", "2b", 0, 0, 0.25], ["Ba", "4f", "1/3", "2/3", 0.1007], ["Gd", "2a", 0, 0, 0], ["Ru", "4f", "1/3", "2/3", 0.6626], ["O", "6h", 0.5111, 0.0222, 0.25], ["O", "12k", 0.1764, 0.3528, 0.5904]], "relaxed_in": "r²SCAN", "starting_structure": "a measured one from the Crystallography Open Database"}, "ground_state": {"method": "r²SCAN", "program": "dft", "energy_above_hull_meV_per_atom": 0, "band_gap_eV": 0.54, "magnetic_order": "antiferromagnetic"}, "notes_on_the_results": {"notes": ["With 2% less and more volume (steps of 0.02 in ln V), and the shape and atoms relaxed, in the same magnetic order, the pressure changes by +2.64 and −2.42 GPa, which is a bulk modulus of 126 GPa. Each 1% of volume changes a by 0.34% and c by 0.31%.", "The r²SCAN gap changes by +16 meV when squeezed and by −35 meV when stretched. Those make no single slope. The squeezed side alone gives a dE/d ln V of −0.78 eV and the stretched side −1.75, and neither counts as a result.", "The least direct gap changes by −50 meV when squeezed and by +21 meV when stretched. Those make no single slope. The squeezed side alone gives a dE/d ln V of 2.50 eV and the stretched side 1.05, and neither counts as a result.", "The integral of the spin density's size, which is 0.80 μB per atom, changes by −0.20% when squeezed and by +0.19% when stretched, so d ln m/d ln V is 0.10.", "The remaining notes are on the crystal's structure and ground state.", "Without a U, the gap in r²SCAN of a compound with moments on an open d shell can be several times too narrow.", "The ground state leaves out spin–orbit coupling, which is strong on Ru, and can change or remove the moments, and with them the order and any gap."]}, "run_times": {"this_property": ["r²SCAN relaxation in a fixed cell, 6 runs (60 atoms, 48 k-points, spin-polarised): from 57 s (2 steps) to 2.1 min (5 steps) on 16 vCPUs (AMD EPYC), summing to 9.3 min.", "r²SCAN single point with band energies, 3 runs (60 atoms, 48 k-points, spin-polarised): from 55 s (bands at 37 k-points) to 1.9 min (bands at 41 k-points) on 16 vCPUs (AMD EPYC), summing to 4.2 min.", "Together these used 3.6 vCPU-hours."]}}